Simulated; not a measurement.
{"formula": "YPdAs", "space_group": "Pnma", "property": "lattice thermal conductivity", "of": {"temperature_K": 600}, "method": {"name": "the phonons' Boltzmann equation with three-phonon, four-phonon and isotope scattering but none by electrons, and wave-like tunnelling between branches, on forces from r²SCAN", "program": "The DFT code, phono3py 4.13 and FourPhonon 1.3, with our own scripts for the force constants", "known_error": "In our test of r²SCAN near 300 K on 7 crystals with such strongly damped phonons, it was typically a factor of 1.4 from the measured value, and mostly too low. None of those was a metal or a magnet, or held hydrogen."}, "notes": ["The crystal is taken as perfectly ordered, and any mixing of its elements on one kind of site, as in a solid solution, would usually lower the conductivity, and greatly if their masses differ widely.", "The conductivity is a mean over directions, for the perfect lattice as it is at 0 K, whether or not that survives to this temperature.", "The force constants were fitted to the forces in 118 randomly displaced supercells, without the long-range forces of Born charges, which need a gap.", "In r²SCAN the crystal has no gap, or one of under 0.1 eV. Heat that electrons carry, which is most of a good metal's, is left out, and so is their scattering of phonons. In our test, InAs, InSb and black phosphorus, whose calculated gaps are under 0.1 eV, came within 13% of their measured conductivities. Cu, TiC and θ-TaN came within 15% of the lattice's part in published calculations that have that scattering, but W was 4 times as high. Al was about 2 to 3.5 times as high as published even without it. TiN, HfN, TaC and NbC, which were checked for their high values, were 4 to 9 times as high as published lattice parts.", "The strongest bonds set the cubic forces' share, which says little of a loosely held atom.", "The carriers' medians are weighted by the heat that each mode carries, and that of the free path needn't be the product of the other two. These medians follow whichever modes still carry the heat, so more scattering can raise them.", "Branches are counted from the lowest at each wavevector.", "The phonons' mesh has 637 wavevectors, and a listed mode's share of the heat is that of all its equivalent wavevectors together. The modes nearest Γ also stand for the longer waves that the mesh misses, so their shares, and those of the lowest frequencies, depend on the mesh. The four-phonon rates are sampled at random, so the lifetime and share of a mode that is scattered mostly that way can be far off.", "Tunnelling between branches is in the conductivity, and is left out of the shares of the heat and of the medians.", "The heat capacity and the diffusivity too are the vibrations' alone.", "The supercells' electrons are smeared by 0.2 eV, which weakens any anomaly that comes from the Fermi surface.", "Wavevectors q are in the reciprocal axes of the conventional cell."], "caution": "Some of these results are doubtful; see the notes after them.", "values": {"conductivity_W_per_m_K": 1.0, "conductivity_by_axis_W_per_m_K": {"a": 0.9, "b": 1.3, "c": 0.96}, "isotopically_pure_conductivity_W_per_m_K": 1.0, "conductivity_in_100_nm_grains_W_per_m_K": 0.88, "conductivity_by_axis_within_one_100_nm_grain_W_per_m_K": {"a": 0.78, "b": 1.1, "c": 0.79}, "frequency_below_which_heat_is_carried_in_100_nm_grains_cm-1": {"50%": 47, "90%": 148}, "percent_of_heat_by_the_lowest_three_branches_in_100_nm_grains": 67, "lattice_thermal_diffusivity_mm2_per_s": 0.49, "isochoric_heat_capacity_MJ_per_m3_K": 2.13, "heat_carriers": {"median_free_path_nm": 12, "median_speed_km_per_s": 2.3, "median_lifetime_ps": 4.7, "percent_of_heat_capacity_that_carries_half_the_heat": 0.52}, "frequency_below_which_heat_is_carried_cm-1": {"50%": 42, "90%": 139}, "percent_of_heat_by_frequency_cm-1": {"0 to 20": 8, "20 to 40": 38, "40 to 60": 24, "60 to 80": 7, "80 to 100": 5, "100 to 120": 3, "120 to 140": 5, "140 to 160": 5, "over 160": 5}, "percent_of_heat_by_branch": {"1": 26, "2": 21, "3": 27, "4": 2, "5": 1, "6": 1, "7 to 36": 23}, "modes_that_carry_the_most_heat": [{"branch": 3, "at": "q = (0, 1/13, 0)", "equivalent_wavevectors": 2, "frequency_cm-1": 30, "speed_km_per_s": 4.7, "lifetime_ps": 20, "percent_of_heat": 5.3}, {"branch": 3, "at": "q = (0, 0, 1/7)", "equivalent_wavevectors": 2, "frequency_cm-1": 30, "speed_km_per_s": 4.8, "lifetime_ps": 17, "percent_of_heat": 4.4}, {"branch": 3, "at": "q = (0, 1/13, 1/7)", "equivalent_wavevectors": 4, "frequency_cm-1": 43, "speed_km_per_s": 4.6, "lifetime_ps": 8.2, "percent_of_heat": 3.6}, {"branch": 3, "at": "q = (1/7, 0, 0)", "equivalent_wavevectors": 2, "frequency_cm-1": 30, "speed_km_per_s": 4.2, "lifetime_ps": 14, "percent_of_heat": 3.4}, {"branch": 1, "at": "q = (1/7, 1/13, 0)", "equivalent_wavevectors": 4, "frequency_cm-1": 22, "speed_km_per_s": 2.3, "lifetime_ps": 25, "percent_of_heat": 2.9}, {"branch": 1, "at": "q = (0, 1/13, 0)", "equivalent_wavevectors": 2, "frequency_cm-1": 17, "speed_km_per_s": 2.7, "lifetime_ps": 28, "percent_of_heat": 2.4}, {"branch": 1, "at": "q = (1/7, 1/13, 1/7)", "equivalent_wavevectors": 8, "frequency_cm-1": 26, "speed_km_per_s": 2.3, "lifetime_ps": 11, "percent_of_heat": 2.3}, {"branch": 3, "at": "q = (1/7, 1/13, 1/7)", "equivalent_wavevectors": 8, "frequency_cm-1": 51, "speed_km_per_s": 4.0, "lifetime_ps": 3.8, "percent_of_heat": 2.2}], "heat_capacity_weighted_anharmonic_linewidth_percent_of_frequency": 5.6, "that_linewidth_without_four_phonon_scattering_percent": 3.7, "cubic_forces_at_classical_thermal_displacements_percent_of_harmonic": 26, "four_phonon_percent_of_heat_carrying_phonons_scattering": 18, "tunnelling_percent_of_conductivity": 18}, "structure": {"cell": {"a": 7.071, "b": 4.122, "c": 7.917}, "sites": [["Y", "4c", 0.0307, 0.25, 0.1923], ["Pd", "4c", 0.1445, 0.25, 0.5627], ["As", "4c", 0.2488, 0.25, 0.8802]], "relaxed_in": "r²SCAN", "starting_structure": "a calculated one from the Alexandria database"}, "ground_state": {"method": "r²SCAN", "program": "dft", "energy_above_hull_meV_per_atom": 0, "magnetic_order": "none"}, "notes_on_the_results": {"notes": ["The conductivity would be 23% higher without four-phonon scattering, and unchanged in the relaxation-time approximation.", "Our own correction for the longest sound waves, which phono3py's mesh samples poorly, gives 13% of the conductivity.", "The grains' walls are taken to scatter every phonon. The conductivity in grains includes 0.19 W/(m K) of tunnelling, which was calculated again with the walls' scattering added to the modes' widths. The values by axis within one grain include tunnelling.", "Tunnelling isn't calculated again for the mean values without four-phonon scattering and with one isotope of each element, but is held at 0.19 W/(m K).", "By the fitted force constants, the lowest optical mode at Γ is 67 cm⁻¹, moving the atoms mostly along b, with 90% of its kinetic energy on Pd; and the lowest mode of the waves that double the cell, at q = (0, 0, 1/2), is 47 cm⁻¹, moving the atoms mostly along a, with 57% of its kinetic energy on Pd, 24% on Y and 19% on As. A mode can be low because its atoms are heavy, so these shares needn't show which atom is held most loosely.", "At 600 K its phonons are strongly damped. Heat then also shifts their frequencies, which is left out, and can change the value by a third or more.", "A separate calculation of its harmonic spectrum, by frozen waves, found no imaginary mode at its own wavevectors.", "The remaining notes are on the crystal's structure and ground state.", "The ground state's bands, in r²SCAN, touch or overlap only slightly, and that functional can close a real gap."]}, "run_times": {"this_property": ["Drawing of randomly displaced supercells: 1 s on 4 vCPUs (Intel Xeon).", "r²SCAN single point, 122 runs: from 14 s (36 atoms, 3×3×3 k-mesh) to 1.8 min (60 atoms, 48 k-points) on 16 vCPUs, summing to 84 min.", "phono3py and FourPhonon, phonon Boltzmann transport with three-phonon scattering and randomly sampled four-phonon processes, after a fit of force constants to given forces (12 atoms, 637 three-phonon q-points): 2.5 min on 16 vCPUs (AMD EPYC).", "Together these used 23 vCPU-hours."]}}